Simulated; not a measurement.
{"formula": "ScCrC2", "space_group": "P6_3/mmc", "property": "magnetic ground state among collinear orders", "method": {"name": "r²SCAN", "program": "dft", "known_error": "On metals of V to Ni other than oxides and halides in our tests, it told rightly whether a magnet has a net moment or is an antiferromagnet in 82 of 96, made strong magnets' net moments 14% too large on average, and gave moments to 13 of 22 that have no magnetic order. Its competing phases and elements may have used one too. Put on one zero, their energies agreed within 0.13 meV per atom in nine of ten, but about one magnetic run in fifty ended in another state."}, "notes": ["The moments are spins alone, and a site's is that within a sphere whose radius is about 0.4 of its atom's shortest bond.", "r²SCAN puts the magnetic metals Cr, Fe and Co too low in energy beside many of their compounds, so one that has been made can seem unstable, most of all where that element is among its competing phases.", "r²SCAN can give a metal moments that are too large, or that the real one lacks, and can choose the wrong order."], "caution": "Some of these results are doubtful; see the notes after them.", "values": {"magnetic_order": "antiferromagnetic", "kind_of_order_is_decided_in_this_method": true, "net_moment_μB_per_formula_unit": 0.0, "site_moments_μB": {"Sc": [0.04, -0.04], "Cr": [1.2, -1.2]}, "list_of_orders": [{"order": "the ground state's order (spins opposed in 2/3 of the Cr–Cr pairs at 3.26 Å, 2/3 at 4.89 Å and 2/3 at 5.65 Å)", "energy_meV_per_magnetic_atom": -13.3}, {"order": "spins opposed in 2/3 of the Cr–Cr pairs at 3.26 Å, 1/3 at 4.89 Å and 2/3 at 5.65 Å", "energy_meV_per_magnetic_atom": 0}, {"order": "spins opposed in 2/3 of the Cr–Cr pairs at 3.26 Å, half at 4.89 Å and 2/3 at 5.65 Å", "energy_meV_per_magnetic_atom": 0.3}, {"order": "spins opposed in 2/3 of the Cr–Cr pairs at 3.26 Å, 2/3 at 4.89 Å and 1/3 at 5.65 Å", "energy_meV_per_magnetic_atom": 2.0}]}, "structure": {"cell": {"a": 3.266, "c": 9.007}, "sites": [["Sc", "2a", 0, 0, 0], ["Cr", "2c", "1/3", "2/3", 0.25], ["C", "4f", "1/3", "2/3", 0.6651]], "relaxed_in": "r²SCAN", "starting_structure": "a calculated one from the Materials Project"}, "ground_state": {"method": "r²SCAN", "program": "dft", "energy_above_hull_meV_per_atom": 1}, "notes_on_the_results": {"notes": ["By their coarse meshes of k-points, the list's energies can be several meV off.", "The crystal's relaxation began in space group Pmmn with 16 atoms in the primitive cell, and ended within 0.03 Å of the higher symmetry of space group P6_3/mmc.", "Spins are opposed in 2/3 of the Cr–Cr pairs at 3.27 Å. The spins form alternating (110) layers, 1.6 Å apart.", "This is the lowest state found from 20 collinear starts. The list's distances and energies, per Cr, are from rougher runs with fewer k-points, on the structure relaxed from parallel spins. With the two compared states relaxed and with the full k-points, this state lies 13.2 meV per Cr below the state that parallel spins led to. Some spins of a parallel start turned over by themselves, so there is no relaxed parallel state to compare with. The list leaves out further states, from +11.7 up."]}}